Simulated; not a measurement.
{"formula": "La10Sn3Sb3", "space_group": "P-62m", "property": "orbital make-up of the electronic states", "method": {"name": "r²SCAN, with Löwdin's projections of the states", "program": "our DFT code", "known_error": "In our tests on 61 crystals, our DFT code and VASP agreed within 0.05 eV on a centre and 1 point on a share nine times in ten, but another choice of orbitals often changes a share by 10 to 60% of itself, and typically moves a centre by 0.1 eV, or by 0.3 for an early metal's d and 0.7 for a metal's p."}, "notes": ["Our DFT code projects the states on free atoms' orbitals, made orthogonal by Löwdin's method, and our own script averages over energy, so counts and shares are approximate.", "A shell's centre is the mean energy of the middle 80% of its filled states, over all its element's atoms, and its marks are the means around their 10% and 90% points. Its count includes its share of the bonds, so a formally empty shell has one too.", "Energies are from the Fermi level, and states are counted down to −12 eV, or −17 for La 5d, Sn 5s, Sn 5p, Sb 5s and Sb 5p. A shell may have gaps between its marks, so its centre is a mean and needn't be a level. Weight in a distant band can pull a mark far out, and the centre too.", "Densities of states are of both spins, and are converged to about 5%, except beside narrow peaks and in dips. Those at the Fermi level are averaged over about 0.1 eV, so beside a steep edge they take in its tail.", "The rest of the states lies in shells that aren't named, such as most elements' outer s, or in no orbital, as between the atoms. Most metals' empty p shells aren't projected on, so their neighbours' counts and shares take in part of that weight.", "The d shell of La is wide enough to take in part of the neighbours' states, so its weight in the filled states and at the Fermi level can be too high.", "The f shell of La is empty in the free atom, so its count is mixed in from other states, and its weight in the filled states and at the Fermi level depends much on the projection.", "These states are calculated without spin–orbit coupling, which would split Sb 5p and Sn 5p.", "The remaining notes are on the crystal's structure and ground state.", "r²SCAN can give a metal moments that are too large, or that the real one lacks, and can choose the wrong order."], "values": {"filled_shells": {"La 5d": {"electrons_per_atom": 2.1, "centre_eV": -1.62, "lower_mark_eV": null, "upper_mark_eV": -0.3}, "La 4f": {"electrons_per_atom": 0.1, "centre_eV": -1.36, "lower_mark_eV": -3.6, "upper_mark_eV": -0.2}, "Sn 5s": {"electrons_per_atom": 1.4, "centre_eV": -6.99, "lower_mark_eV": -7.2, "upper_mark_eV": -6.1}, "Sn 5p": {"electrons_per_atom": 3.0, "centre_eV": -1.58, "lower_mark_eV": -2.9, "upper_mark_eV": -0.9}, "Sb 5s": {"electrons_per_atom": 1.5, "centre_eV": -9.31, "lower_mark_eV": -9.5, "upper_mark_eV": -8.7}, "Sb 5p": {"electrons_per_atom": 3.6, "centre_eV": -2.61, "lower_mark_eV": -3.3, "upper_mark_eV": -1.4}}, "states_at_the_fermi_level_per_eV_per_atom": 0.63, "mean_states_per_eV_per_atom_in_ranges_from_the_fermi_level": {"−1.5 to 0 eV": 0.81, "−0.3 to 0 eV": 0.58, "0 to 0.3 eV": 0.86, "0 to 1.5 eV": 1.28}, "shares_at_the_fermi_level_percent": {"La 5d": 79, "La 4f": 6, "Sn 5p": 4, "Sb 5p": 2, "the rest": 8}, "states_at_the_fermi_level_per_eV_per_atom_of_its_element": {"La 5d": 0.8, "La 4f": 0.065, "Sn 5s": 0.008, "Sn 5p": 0.12, "Sb 5s": 0.009, "Sb 5p": 0.082}}, "structure": {"cell": {"a": 9.622, "c": 6.791}, "sites": [["La", "3f", 0.259, 0, 0], ["La", "3g", 0.74, 0, 0.5], ["La", "4h", "1/3", "2/3", 0.2485], ["Sn", "3f", 0.6158, 0, 0], ["Sb", "3g", 0.3821, 0, 0.5]], "relaxed_in": "r²SCAN", "starting_structure": "a calculated one from the Alexandria database"}, "ground_state": {"method": "r²SCAN", "program": "our DFT code", "energy_above_hull_meV_per_atom": 8, "magnetic_order": "ferromagnetic"}, "notes_on_the_results": {"notes": ["Part of La 5d lies far down, among the s bands, which pull its lower mark down to −5.2 eV, so that isn't given as a value.", "Within 1.5 eV of the Fermi level the density of states, per eV and atom and averaged over about 0.1 eV, is highest (3.05) at the upper end of that range. Within 1.5 eV of the Fermi level it is lowest (0.53) at −0.10 eV."]}, "run_times": {"this_property": ["Our DFT code, r²SCAN single point with density of states (16 atoms, 150 k-points, 640-point k-mesh for the density of states, spin-polarised): 10 min on 16 vCPUs (AMD EPYC)."]}}